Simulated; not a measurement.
{"formula": "Cr(SeO3)F", "space_group": "P-1", "property": "band gap", "method": {"name": "HSE06, without phonons or spin–orbit coupling", "program": "dft", "known_error": "In our tests on 44 magnetic insulators of 3d metals, HSE06 missed the measured gap, mostly an edge of absorption, by 0.7 eV on average, and was usually too wide."}, "notes": ["Whether the gap is direct is judged in the zone of the magnetic cell, which is twice as large as the crystal's primitive cell and folds its bands.", "Excitations within a partly filled d shell can absorb light far below this gap.", "The remaining notes are on the crystal's structure and ground state.", "r²SCAN+U can choose the wrong magnetic order, or give one to a crystal that really has none."], "values": {"band_gap_eV": 4.13, "gap_type": "indirect", "least_direct_gap_eV": 4.2, "sizes_of_the_largest_moments_within_atomic_spheres_μB": {"Cr": 2.42}}, "structure": {"cell": {"a": 3.886, "b": 6.267, "c": 6.313, "alpha": 101.98, "beta": 89.93, "gamma": 101.75}, "sites": [["Cr", "2i", 0.0721, 0.2163, 0.1795], ["Se", "2i", 0.205, 0.7778, 0.3295], ["O", "2i", 0.0389, 0.1181, 0.8541], ["O", "2i", 0.1214, 0.2691, 0.4952], ["O", "2i", 0.2135, 0.5297, 0.1779], ["F", "2i", 0.4273, 0.7944, 0.8167]], "relaxed_in": "r²SCAN+U (U = 1 eV on Cr)", "starting_structure": "a calculated one from the Open Quantum Materials Database"}, "ground_state": {"method": "r²SCAN+U", "program": "dft", "energy_above_hull_meV_per_atom": 0, "band_gap_eV": 2.78, "magnetic_order": "antiferromagnetic"}, "run_times": {"this_property": ["HSE06 single point with band energies (24 atoms, 24 k-points, bands at 8 k-points, spin-polarised): 45 s on 16 vCPUs (AMD EPYC)."]}}